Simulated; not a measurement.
{"property": "formation energy and charge levels of a defect in a 2D semiconductor or insulator", "host": "monolayer WSe₂ (2H)", "formula": "WSe2", "defect": "Be on a site of W", "symbol": "Be_W", "series": ["Atoms on a site of W, in monolayer WSe₂, with what is put in changing", "Monolayers with Be on the site of a cation, with the host changing"], "method": "Plane-wave PAW DFT in our DFT code, on a free-standing monolayer that repeats only in its plane, with no symmetry and no vibrations. r²SCAN+rVV10 made 104 rough relaxations in a cell of 48 sites at one k-point, from different sites, remade bonds, random moves and net spins, and from the lowest neutral shapes among 120 relaxations in a learned potential. The search had no starts from the learned potential PET-MAD. In 3,051 other cases its starts gave a neutral form over 0.1 eV (4% of a typical gap) below the other first starts' in 1.0%, and such a form of another defect in 2.4%. That test covered only neutral states. r²SCAN+rVV10 relaxed the lowest few at each charge in the main cell of 108 sites at Γ, and HSE06, which has no dispersion here, relaxed the lowest few of those, and each charge's shape at the next. r²SCAN+rVV10 also tried HSE06's lowest. rev-vdW-DF2 relaxed only r²SCAN+rVV10's lowest, or failing that HSE06's. Each of these three functionals has its own lattice, which is held. Forces were brought under 0.025 eV/Å. The charges from −2 to +2 were tried. The screened hybrid is a single point on HSE06's structure. It is r²SCAN with a share of exact exchange that follows the sheet's calculated screening, from 6% at short range to 100% at long range. Spin–orbit coupling is only in the values that name it, which are single points with any moment along the normal. Each listed charge's lowest state in the main cell was tested by our DFT code's search for lower electronic states. A charged cell is corrected to a lone defect by our own form of the dielectric-slab correction (after Komsa and others, Phys. Rev. X 4, 031044), with r²SCAN+rVV10's static polarisabilities and the far atoms' potentials.", "lab_check_and_known_error": "This kind missed its lab check for levels, sites and ionisation energies, and passed it for the type of doping. The levels were measured by tunnelling in Mo and W dichalcogenides on substrates, while these sheets are free, and are themselves uncertain by 0.1 to 0.35 eV. With spin–orbit shifts added, HSE06's one-electron levels missed 21 measured depths by 0.30 eV on average (14% of the gap, against a mark of 10%), mostly by being shallower, and ordered 87% of clearly different pairs rightly. Its charge transition levels missed 12 by 0.29 eV (15%), the screened hybrid's by 0.27 (14%), and both ordered only 55% rightly. HSE06 had the measured type of doping in 24 of 26 cases, and the site, shape or spin in 10 of 14, some of them measured on thicker crystals, and two hosts' ionisation energies missed by 3% on average. Before doubtful measurements were set aside those were 25 of 29, 10 of 15 and, for three hosts, 6%. No formation energy was checked against a measurement. In r²SCAN+rVV10, and mostly in Mo and W dichalcogenides, a cell about twice as large moved formation energies and levels by 0.02 eV on average (under 1% of the mean energy or gap), though a shallow carrier's can move by 0.2. In that functional VASP repeated 49 formation energies to 0.02 eV on average (0.7% of their mean size), and 99 levels to under 0.01 eV (0.3% of the gap). In 59 cases from across this kind, a search with three times the starts found an HSE06 state that was over 0.1 eV lower (4% of a typical gap) at 10 of 195 charges, by up to 0.85 eV, though at none in a Mo or W dichalcogenide.", "definitions": "A defect counts as named while its guests stay near their sites and no other atom leaves its own by most of a bond. Other defects of the same atoms, such as swaps, weren't searched in full. Charge transition levels are thermodynamic, between the lowest shapes and spins found at each charge, and include the weakly screened energy of charging a sheet in vacuum. Of the band gaps, only the screened hybrid's and G₀W₀'s have that energy too, so a level just beyond another method's edge (a negative depth) can be inside a free sheet's gap. The screened hybrid's depths can be a few tenths of an eV too large, as its gap is mostly wider than G₀W₀'s and lacks spin–orbit coupling. A substrate or a dielectric would narrow the gap, and make donors and acceptors shallower. A carrier spreads over the cell if its mean weight on the outer half of the atoms is over 60% of that on all. A charge that is only such a carrier isn't counted, and a method that doesn't hold a charge has no value for its levels. A defect that is positive at mid-gap acts as a donor, and one that is negative as an acceptor, while a neutral one may still be a deep trap. There two charges are given where a level lies within 0.1 eV, and a neutral defect's spread carrier counts as given up. The screening length is 2π times the in-plane polarisability. One-electron levels are Kohn–Sham eigenvalues above that method's valence band, aligned by the far atoms with no charge correction. They're among the ten bands on either side of the last filled one, less those that spread over the cell. Without spin or spin–orbit coupling each holds two electrons. HSE06's solid reservoirs have r²SCAN+rVV10's cells, which are scaled to its own minimum unless they hold layers, chains or molecules. In a limit that is rich in one of the host's elements, the monolayer sets the other's, and no further compound is considered. A method in which the monolayer is unstable against its elements has no such limits. Heights count from the bent sheet, and nearest atoms are in Å from the defect's middle, with z along the normal. Moments are Hirshfeld's. A small v is a vacancy.", "notes": ["Be_W(0) has another spin within 0.05 eV in HSE06, so its spin is undecided.", "Be_W(0) ended with other moments in r²SCAN+rVV10 with spin–orbit coupling than it started with.", "Be_W(-1) has another spin within 0.05 eV in HSE06, so its spin is undecided.", "Be_W(-1) ended with other moments in r²SCAN+rVV10 with spin–orbit coupling than it started with.", "Be_W(-2) has another spin within 0.05 eV in HSE06, so its spin is undecided.", "In HSE06 the level to the charge +2 lies well inside the valence band, and isn't listed.", "In HSE06 the charge +1 is stable over less than 0.15 eV, which is within the method's error.", "In HSE06 the charge -2 is stable over less than 0.15 eV, which is within the method's error."], "host_values": {"lattice_constants_Å": {"HSE06": [3.287], "r²SCAN+rVV10": [3.299], "rev-vdW-DF2": [3.304]}, "bonds_in_HSE06_Å": {"W–Se": [2.52]}, "band_gap_eV": {"HSE06": 2.08, "screened hybrid": 2.58, "r²SCAN+rVV10": 1.7, "rev-vdW-DF2": 1.6, "r²SCAN+rVV10 with spin–orbit coupling": 1.41, "G₀W₀ from r²SCAN, on HSE06's structure": 2.35}, "valence_band_from_the_vacuum_eV": {"HSE06": -5.47, "screened hybrid": -5.77, "r²SCAN+rVV10": -5.34, "rev-vdW-DF2": -5.31, "r²SCAN+rVV10 with spin–orbit coupling": -5.09}, "static_screening_length_in_r²SCAN+rVV10_Å": 44.1, "formation_energy_eV_per_formula_unit": {"HSE06": -1.94, "r²SCAN+rVV10": -1.62, "rev-vdW-DF2": -1.48}}, "formation_energy_when_neutral_eV": {"from hcp Be and bcc W": {"HSE06": 4.02, "r²SCAN+rVV10": 3.66, "rev-vdW-DF2": 3.61}, "on the two limits": "They are lower bounds, since a guest's own compounds with the host's elements may form first, which can raise them by several eV.", "W-rich, with Be from hcp Be": {"HSE06": 4.02, "r²SCAN+rVV10": 3.66, "rev-vdW-DF2": 3.61}, "Se-rich, with Be from hcp Be": {"HSE06": 2.07, "r²SCAN+rVV10": 2.04, "rev-vdW-DF2": 2.13}}, "charge_with_the_Fermi_level_at_mid_gap": {"HSE06": "0 or -1", "screened hybrid": "0 or -1", "r²SCAN+rVV10": "0 or -1", "rev-vdW-DF2": "0 or -1"}, "charges_stable_within_the_gap": {"HSE06": [1, 0, -1, -2], "screened hybrid": [1, 0, -1, -2]}, "charge_transition_levels": [{"transition": "(+1/0)", "from_the_vacuum_eV": {"HSE06": -5.38, "screened hybrid": -5.39, "r²SCAN+rVV10": -5.37, "rev-vdW-DF2": -5.34, "r²SCAN+rVV10 with spin–orbit coupling": -5.31}, "above_the_valence_band_eV": {"HSE06": 0.1, "screened hybrid": 0.38, "r²SCAN+rVV10": -0.02, "rev-vdW-DF2": -0.03, "r²SCAN+rVV10 with spin–orbit coupling": -0.22}, "below_the_conduction_band_eV": {"HSE06": 1.98, "screened hybrid": 2.2, "r²SCAN+rVV10": 1.72, "rev-vdW-DF2": 1.63, "r²SCAN+rVV10 with spin–orbit coupling": 1.63}}, {"transition": "(0/-1)", "from_the_vacuum_eV": {"HSE06": -4.4, "screened hybrid": -4.43, "r²SCAN+rVV10": -4.42, "rev-vdW-DF2": -4.42, "r²SCAN+rVV10 with spin–orbit coupling": -4.37}, "above_the_valence_band_eV": {"HSE06": 1.07, "screened hybrid": 1.34, "r²SCAN+rVV10": 0.92, "rev-vdW-DF2": 0.9, "r²SCAN+rVV10 with spin–orbit coupling": 0.72}, "below_the_conduction_band_eV": {"HSE06": 1.01, "screened hybrid": 1.24, "r²SCAN+rVV10": 0.78, "rev-vdW-DF2": 0.7, "r²SCAN+rVV10 with spin–orbit coupling": 0.69}}, {"transition": "(-1/-2)", "from_the_vacuum_eV": {"HSE06": -3.46, "screened hybrid": -3.47, "r²SCAN+rVV10": -3.49, "rev-vdW-DF2": -3.56, "r²SCAN+rVV10 with spin–orbit coupling": -3.48}, "above_the_valence_band_eV": {"HSE06": 2.02, "screened hybrid": 2.29, "r²SCAN+rVV10": 1.86, "rev-vdW-DF2": 1.75, "r²SCAN+rVV10 with spin–orbit coupling": 1.61}, "below_the_conduction_band_eV": {"HSE06": 0.06, "screened hybrid": 0.28, "r²SCAN+rVV10": -0.16, "rev-vdW-DF2": -0.15, "r²SCAN+rVV10 with spin–orbit coupling": -0.2}}], "agreement_of_the_methods": "HSE06, r²SCAN+rVV10 and rev-vdW-DF2 agree on the sign of the formation energy from the elements, and span 0.41 eV, or 10% of the largest. HSE06, screened hybrid, r²SCAN+rVV10 and rev-vdW-DF2 agree on its charge at mid-gap, though a level lies close to there. From the vacuum, the 4 functionals' (+1/0) levels span 0.05 eV, or 2% of HSE06's gap. From the vacuum, the 4 functionals' (0/-1) levels span 0.03 eV, or 1% of HSE06's gap. From the vacuum, the 4 functionals' (-1/-2) levels span 0.10 eV, or 5% of HSE06's gap.", "states": [{"charge": 1, "method": "HSE06", "net_spin_μB": 1, "structure": "One Be lies 0.79 Å along the normal and 0.32 Å sideways from a site of W, with 4 Se at 2.16, 2.22, 2.25 and 2.37 Å. From it, that site's other neighbours are 2 Se at 3.25 and 3.47 Å. The sheet bends by 0.1 Å across the cell.", "largest_moments_μB": ["W 0.40", "W 0.32"], "Bader_charges_e": ["Be +1.60"], "one_electron_levels_in_the_gap_eV": {"HSE06": ["0.10: up, filled, 65% on W, 33% on Se", "0.72: up, empty, 63% on W, 35% on Se", "0.88: up, empty, 60% on W, 38% on Se", "1.89: up, empty, 77% on W, 23% on Se", "0.74: down, empty, 63% on W, 35% on Se", "0.87: down, empty, 61% on W, 38% on Se", "1.08: down, empty, 63% on W, 34% on Se"], "r²SCAN+rVV10 with spin–orbit coupling": ["0.21 (×2): empty", "0.36: empty", "0.40: empty", "0.48: empty", "1.27: empty"]}, "charge_correction_eV": 0.69, "nearest_atoms": ["Be 0.00 0.00 -0.85", "Se 1.13 -0.60 1.15", "Se 1.59 -0.87 -2.01", "Se -1.92 -0.79 -1.65", "Se -0.24 2.13 -1.53", "Se -1.95 -0.81 1.63", "Se -0.22 2.29 1.75", "W 1.42 -2.72 -0.20", "W 3.11 0.14 -0.17", "W -3.60 0.11 0.09", "W -1.87 3.16 0.14", "W -1.94 -2.73 -0.03", "W 1.40 3.19 0.07", "Se 2.99 2.14 -1.68", "Se -0.30 -3.65 -1.75"], "next_states_found": [{"higher_by_eV": {"HSE06": 0.37}, "net_spin_μB": 3, "structure": "One Be lies 0.67 Å along the normal and 0.44 Å sideways from a site of W, with 4 Se at 2.14, 2.24, 2.28 and 2.31 Å and 2 W at 3.07 Å. From it, that site's other neighbours are 2 Se at 3.25 and 3.32 Å."}]}, {"charge": 0, "method": "HSE06", "net_spin_μB": 2, "structure": "One Be lies 0.75 Å along the normal and 0.31 Å sideways from a site of W, with 4 Se at 2.15, 2.24 (×2) and 2.31 Å. From it, that site's other neighbours are 2 Se at 3.33 Å. The sheet bends by 0.2 Å across the cell.", "largest_moments_μB": ["W 0.40", "W 0.40", "W 0.35", "W 0.35", "Se 0.09"], "Bader_charges_e": ["Be +1.61"], "one_electron_levels_in_the_gap_eV": {"HSE06": ["0.19 (×2): up, filled, 64% on W, 34% on Se", "1.00: up, empty, 59% on W, 40% on Se", "1.91: up, empty, 76% on W, 24% on Se", "1.07: down, empty, 57% on W, 41% on Se", "1.11: down, empty, 65% on W, 33% on Se", "1.28: down, empty, 64% on W, 33% on Se"], "r²SCAN+rVV10 with spin–orbit coupling": ["0.05 (×2): filled", "0.47 (×2): empty", "0.59 (×2): empty"]}, "nearest_atoms": ["Be 0.00 0.00 -0.80", "Se 1.05 -0.61 1.15", "Se 1.55 -0.90 -2.00", "Se -0.24 2.09 -1.58", "Se -1.93 -0.84 -1.58", "Se -0.23 2.19 1.69", "Se -2.01 -0.90 1.70", "W 3.07 0.15 -0.18", "W 1.40 -2.74 -0.18", "W -1.85 3.11 0.13", "W -3.62 0.05 0.13", "W -1.98 -2.79 0.01", "W 1.43 3.11 0.01", "Se 3.02 2.11 -1.72", "Se -0.32 -3.68 -1.72"], "next_states_found": [{"higher_by_eV": {"HSE06": 0.01}, "net_spin_μB": 0, "structure": "One Be lies 0.76 Å along the normal and 0.30 Å sideways from a site of W, with 4 Se at 2.16, 2.24 (×2) and 2.32 Å. From it, that site's other neighbours are 2 Se at 3.33 Å. The sheet bends by 0.2 Å across the cell. Its moments are opposed (a broken-symmetry state), so this isn't a true gap between multiplets."}, {"higher_by_eV": {"HSE06": 0.24}, "net_spin_μB": 0, "structure": "One Be lies 0.85 Å along the normal and 0.26 Å sideways from a site of W, with 4 Se at 2.15, 2.22 (×2) and 2.45 Å. From it, that site's other neighbours are 2 Se at 3.37 and 3.39 Å. The sheet bends by 0.1 Å across the cell."}]}, {"charge": -1, "method": "HSE06", "net_spin_μB": 3, "structure": "One Be lies 0.72 Å along the normal and 0.33 Å sideways from a site of W, with 4 Se at 2.16, 2.24 (×2) and 2.31 Å. From it, that site's other neighbours are 2 Se at 3.31 Å.", "largest_moments_μB": ["W 0.46", "W 0.46", "W 0.35", "W 0.35", "W 0.32", "W 0.32", "Se 0.10"], "Bader_charges_e": ["Be +1.61"], "one_electron_levels_in_the_gap_eV": {"HSE06": ["0.34 (×2): up, filled, 60% on W, 38% on Se", "0.48: up, filled, 56% on W, 42% on Se", "1.91: up, empty, 75% on W, 25% on Se", "0.18: down, filled, 81% on Se, 17% on W", "1.33: down, empty, 64% on W, 34% on Se", "1.36: down, empty, 61% on W, 36% on Se", "1.53: down, empty, 62% on W, 35% on Se"], "r²SCAN+rVV10 with spin–orbit coupling": ["0.07: filled", "0.22: filled", "0.34: filled", "0.66: empty", "0.81: empty", "0.90: empty"]}, "charge_correction_eV": 0.78, "nearest_atoms": ["Be 0.00 0.00 -0.77", "Se 1.08 -0.63 1.17", "Se 1.55 -0.90 -1.98", "Se -0.27 2.07 -1.58", "Se -1.93 -0.80 -1.58", "Se -0.26 2.18 1.70", "Se -2.01 -0.87 1.70", "W 1.43 -2.74 -0.17", "W 3.08 0.13 -0.17", "W -1.92 3.08 0.09", "W -3.63 0.12 0.09", "W 1.37 3.11 0.02", "W -2.01 -2.75 0.02", "Se 2.98 2.11 -1.70", "Se -0.34 -3.64 -1.70"], "next_states_found": [{"higher_by_eV": {"HSE06": 0.05}, "net_spin_μB": 1, "structure": "One Be lies 0.72 Å along the normal and 0.33 Å sideways from a site of W, with 4 Se at 2.16, 2.24 (×2) and 2.29 Å. From it, that site's other neighbours are 2 Se at 3.32 Å. Its moments are opposed (a broken-symmetry state), so this isn't a true gap between multiplets."}, {"higher_by_eV": {"HSE06": 0.12}, "net_spin_μB": 1, "structure": "One Be lies 0.25 Å along the normal and 0.89 Å sideways from a site of W, with 4 Se at 2.24 (×2), 2.32 and 2.40 Å and 2 W at 2.61 and 2.63 Å. From it, that site's other neighbours are 2 Se at 3.04 and 3.65 Å."}]}, {"charge": -2, "method": "HSE06", "net_spin_μB": 2, "structure": "One Be lies 0.05 Å along the normal and 0.89 Å sideways from a site of W, with 4 Se at 2.28 (×2) and 2.30 (×2) Å and 2 W at 2.62 Å. From it, that site's other neighbours are 2 Se at 3.28 and 3.40 Å.", "largest_moments_μB": ["W 0.45", "W 0.45", "W 0.31", "W 0.31", "Se 0.06"], "Bader_charges_e": ["Be +1.58"], "one_electron_levels_in_the_gap_eV": {"HSE06": ["0.16: up, filled, 86% on Se, 9% on W, 5% on Be", "0.27: up, filled, 55% on W, 36% on Se, 9% on Be", "0.34: up, filled, 87% on Se, 11% on W", "0.56: up, filled, 62% on W, 36% on Se", "0.64: up, filled, 59% on W, 39% on Se", "0.21: down, filled, 87% on Se, 8% on W, 5% on Be", "0.33: down, filled, 52% on W, 40% on Se, 8% on Be", "0.44: down, filled, 88% on Se, 11% on W", "1.49: down, empty, 65% on W, 33% on Se", "1.74: down, empty, 63% on W, 35% on Se"], "r²SCAN+rVV10 with spin–orbit coupling": ["0.03 (×2): filled", "0.11: filled", "0.19: filled", "0.26: filled", "0.36: filled", "0.49: filled", "0.88: empty", "1.09: empty"]}, "charge_correction_eV": 3.07, "nearest_atoms": ["Be 0.00 0.00 -0.05", "Se -1.64 -0.07 -1.64", "Se 1.64 -0.07 -1.64", "Se 1.61 -0.06 1.58", "Se -1.61 -0.06 1.58", "Se 0.00 2.88 -1.61", "W 1.64 -2.04 -0.02", "W -1.64 -2.04 -0.02", "Se 0.00 2.93 1.68", "W -3.35 0.84 -0.01", "W 3.35 0.84 -0.01", "W -1.62 3.85 0.02", "W 1.62 3.85 0.02", "Se 0.00 -2.96 -1.69", "Se 0.00 -2.95 1.66"], "next_states_found": [{"higher_by_eV": {"HSE06": 0.02}, "net_spin_μB": 0, "structure": "One Be lies 0.91 Å sideways from a site of W, with 4 Se at 2.29 Å and 2 W at 2.62 Å. From it, that site's other neighbours are 2 Se at 3.29 and 3.40 Å. Its moments are opposed (a broken-symmetry state), so this isn't a true gap between multiplets."}, {"higher_by_eV": {"HSE06": 0.05}, "net_spin_μB": 2, "structure": "One Be lies 0.67 Å along the normal and 0.34 Å sideways from a site of W, with 4 Se at 2.16, 2.22 and 2.29 (×2) Å and 1 W at 3.06 Å. From it, that site's other neighbours are 2 Se at 3.12 and 3.40 Å."}]}], "lowest_neutral_shapes_of_the_search": [{"method": "r²SCAN+rVV10, roughly, in the small cell", "above_the_lowest_eV": 0.0, "net_spin_μB": 2, "structure": "One Be lies 0.76 Å along the normal and 0.33 Å sideways from a site of W, with 4 Se at 2.15, 2.24 (×2) and 2.31 Å. From it, that site's other neighbours are 2 Se at 3.35 Å."}, {"method": "r²SCAN+rVV10, roughly, in the small cell", "above_the_lowest_eV": 0.1, "net_spin_μB": 0, "structure": "One Be lies 0.80 Å along the normal and 0.34 Å sideways from a site of W, with 4 Se at 2.14, 2.19, 2.29 and 2.46 Å and 1 W at 3.07 Å. From it, that site's other neighbours are 2 Se at 3.08 and 3.60 Å."}, {"method": "r²SCAN+rVV10, roughly, in the small cell", "above_the_lowest_eV": 0.1, "net_spin_μB": 0, "structure": "One Be lies 0.50 Å along the normal and 0.81 Å sideways from a site of W, with 4 Se at 2.19 (×2) and 2.48 (×2) Å and 2 W at 2.70 Å. From it, that site's other neighbours are 2 Se at 2.78 and 3.82 Å."}, {"method": "r²SCAN+rVV10, roughly, in the small cell", "above_the_lowest_eV": 0.11, "net_spin_μB": 0, "structure": "One Be lies 0.71 Å along the normal and 0.46 Å sideways from a site of W, with 3 Se at 2.17 (×2) and 2.38 Å and 2 W at 3.00 and 3.02 Å. From it, that site's other neighbours are 3 Se at 2.62, 2.66 and 3.69 Å."}], "run_times": ["r²SCAN+rVV10 single point in our DFT code (48 atoms): 18 s on 4 vCPUs (AMD EPYC).", "r²SCAN+rVV10 rough relaxations of the search, up to eight in turn, in our DFT code, 22 runs (48 atoms): 67 to 1,684 s each on 4 vCPUs (AMD EPYC 9755).", "relaxations with a learned potential, and not DFT (48 atoms): 3 s on one shared H100.", "r²SCAN+rVV10 single point in our DFT code, 7 runs (108 atoms): 36 to 204 s each on 16 vCPUs (AMD EPYC, AMD EPYC 9755, Intel Xeon 6975P-C).", "r²SCAN+rVV10 relaxation in our DFT code, 17 runs (108 atoms): 112 to 865 s each on 16 vCPUs (AMD EPYC 9755, Intel Xeon 6975P-C, Intel Xeon Platinum 8488C).", "HSE06 single point in our DFT code (108 atoms): 14 s on one H200.", "HSE06 relaxation in our DFT code, 18 runs (108 atoms): 13 to 41 s each on one H100.", "HSE06 search for a lower electronic state in our DFT code, 6 runs (108 atoms): 42 to 57 s each on one H100.", "r²SCAN+rVV10 search for a lower electronic state in our DFT code, 9 runs (108 atoms): 446 to 1,957 s each on 16 vCPUs (AMD EPYC 9755).", "screened hybrid single point in our DFT code (108 atoms): 24 s on one H100.", "screened hybrid single point with a search for a lower electronic state in our DFT code, 5 runs (108 atoms): 45 to 163 s each on one H100.", "rev-vdW-DF2 single point in our DFT code (108 atoms): 27 s on 16 vCPUs (AMD EPYC).", "rev-vdW-DF2 relaxation with a search for a lower electronic state in our DFT code, 5 runs (108 atoms): 143 to 378 s each on 16 vCPUs (AMD EPYC 9755, Intel Xeon 6975P-C).", "r²SCAN+rVV10 spin–orbit single point in our DFT code (108 atoms): 14 s on one H100.", "r²SCAN+rVV10 spin–orbit single point with a search for a lower electronic state in our DFT code, 5 runs (108 atoms): 20 to 89 s each on one H100."]}